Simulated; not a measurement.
{"formula": "Eu2RhH7", "space_group": "C2/c", "property": "relaxed structure and formation energy", "method": {"name": "r²SCAN", "program": "dft", "known_error": "On compounds other than oxides and halides in our tests, it missed measured formation enthalpies by 0.06 eV per atom and volumes by 1.6% on average. Its competing phases and elements may have used any of our builds. Put on one zero, their energies agreed within 0.13 meV per atom in nine of ten, but about one magnetic run in fifty ended in another state."}, "notes": ["A learned potential took the relaxation's first steps, and DFT finished it. No distortion of lower symmetry was looked for, except any that an order of spins or orbitals brings, so the crystal may be unstable against one.", "The hull is built from a list of measured and predicted phases of these elements, in the same method. Most of those were relaxed by a learned potential and then loosely by DFT, which in a few left the potential's cell as it was.", "In our tests the cohesive energies of 22 transition metals missed by 0.4 eV per atom on average, and a compound carries its elements' errors in proportion.", "The formation energy leaves out zero-point energy, which matters with so much hydrogen.", "A label such as Eu1 counts that element's sites, in the structure's order.", "The formation energy is relative to distorted bcc Eu (antiferromagnetic in r²SCAN), fcc Rh and H₂ molecules.", "Our list of phases has no other structure of this formula, so none was compared.", "r²SCAN can make the volume of a compound of divalent Eu 5% too small.", "r²SCAN can choose the wrong magnetic order in a metal."], "caution": "Some of these results are doubtful; see the notes after them.", "values": {"formation_energy_eV_per_atom": -0.613, "energy_above_hull_meV_per_atom": 0, "cohesive_energy_eV_per_atom": 3.23, "band_gap_eV": 0.0, "states_at_fermi_level_per_eV_per_atom": 0.11, "unenhanced_sommerfeld_coefficient_mJ_per_K2_per_mol_of_atoms": 0.25, "density_g_per_cm3": 6.15, "volume_Å3_per_atom": 11.18, "magnetic_order": "ferromagnetic", "kind_of_order_is_decided_in_this_method": true, "net_moment_μB_per_formula_unit": 14.0, "dimensions_of_bonding": 3, "is_polar": false, "nearest_neighbours_Å": {"Rh–H": 1.65, "Eu–H": 2.38}, "neighbours": {"Eu1": "12 H at 2.43 to 3.06 Å and 4 Rh (1 at 3.14, 2 at 3.24 and 1 at 3.44 Å) [distorted EuH₁₂ anticuboctahedron]", "Eu2": "10 H at 2.38 to 2.67 Å and 3 Rh (1 at 3.12, 1 at 3.37 and 1 at 3.45 Å)", "Rh": "6 H at 1.65 to 1.69 Å and 7 Eu at 3.12 to 3.45 Å [RhH₆ octahedron]", "H1": "4 Eu at 2.38 to 2.55 Å", "H2, H4, H5, H6 and H7": "1 Rh at 1.65 to 1.69 Å and 3 Eu at 2.43 to 2.77 Å", "H3": "1 Rh at 1.67 Å and 2 Eu at 2.59 and 2.67 Å"}, "shortest_distances_of_other_pairs_Å": {"Eu–Eu": 3.86}, "lowest_mixture_of_other_formulas": [{"formula": "Eu3Rh2H12", "space_group": "P-3m1", "share_of_atoms": 0.756, "formation_energy_eV_per_atom": -0.589, "structure_is_by_analogy": true}, {"formula": "Eu4H9", "space_group": "I4/mmm", "share_of_atoms": 0.144, "formation_energy_eV_per_atom": -0.636, "structure_is_by_analogy": true}, {"formula": "Eu2RhH6", "space_group": "I4/mmm", "share_of_atoms": 0.1, "formation_energy_eV_per_atom": -0.665, "structure_is_by_analogy": true}], "energy_above_that_mixture_meV_per_atom": -10}, "structure": {"cell": {"a": 13.265, "b": 9.396, "c": 7.865, "beta": 114.11}, "sites": [["Eu", "8f", 0.0958, 0.17, 0.0269], ["Eu", "8f", 0.1406, 0.4294, 0.473], ["Rh", "8f", 0.1698, 0.1469, 0.6958], ["H", "8f", 0.0536, 0.4014, 0.128], ["H", "8f", 0.077, 0.0414, 0.7195], ["H", "8f", 0.0968, 0.1517, 0.4655], ["H", "8f", 0.0995, 0.2895, 0.7227], ["H", "8f", 0.2344, 0.2511, 0.329], ["H", "8f", 0.2391, 0.0046, 0.681], ["H", "8f", 0.2469, 0.1428, 0.923]], "relaxed_in": "r²SCAN", "before_relaxation": {"source": "a guess, made by putting other elements into another crystal's structure, and relaxing or resizing it with learned potentials", "space_group": "C2/c", "cell": {"a": 13.272, "b": 9.528, "c": 7.871, "beta": 114.33}, "sites": [["Eu", "8f", 0.0966, 0.1701, 0.0269], ["Eu", "8f", 0.1417, 0.427, 0.4746], ["Rh", "8f", 0.1701, 0.1448, 0.6958], ["H", "8f", 0.0533, 0.3998, 0.1269], ["H", "8f", 0.0777, 0.0405, 0.7187], ["H", "8f", 0.0969, 0.1475, 0.4657], ["H", "8f", 0.0999, 0.2847, 0.7226], ["H", "8f", 0.234, 0.2529, 0.3287], ["H", "8f", 0.2395, 0.004, 0.6806], ["H", "8f", 0.2484, 0.1409, 0.9243]]}}, "notes_on_the_results": {"notes": ["The states at the Fermi level are averaged over about 0.1 eV. Its bands overlap so little that this average may be what gives it most of them, so they and the Sommerfeld coefficient are only rough.", "Through its 12 H, Eu1 shares faces with 3 Eu and 3 Rh, edges with 5 Eu and 1 Rh, and corners with 4 Eu. Through its 10 H, Eu2 shares faces with 1 Eu and 1 Rh, edges with 9 Eu and 2 Rh, and corners with 2 Eu. Through its 6 H, Rh shares faces with 4 Eu, and edges with 3 Eu.", "The relaxed crystal is itself among the listed phases, one built by analogy with a form of Sr₂AlH₇.", "Any gap is under 0.05 eV, as the valence and conduction bands touch or nearly do. They are at most 0.03 eV apart. r²SCAN puts europium's filled 4f states too high, which often closes a gap, and then makes its magnetic order unreliable. In that functional the crystal's electrons nearly fill whole bands, so the real one may well be a semiconductor."]}, "run_times": {"relaxation_and_ground_state": ["The learned potential PET-OMat, first guess at the structure, which DFT may not use (40 atoms): 9 s on 4 vCPUs (AMD EPYC).", "r²SCAN single point, 20 runs (spin-polarised): from 12 s (40 atoms, 80 k-points, light settings) to 86 s (80 atoms, 40 k-points, light settings) on 16 vCPUs, summing to 14 min.", "r²SCAN relaxation (40 atoms, 105 k-points, spin-polarised, 6 steps): 77 s on 16 vCPUs (Intel Xeon).", "r²SCAN single point with band energies, 3 runs (40 atoms, 224 k-points, spin-polarised): from 35 s (bands at 13 k-points) to 2.0 min (bands at 172 k-points) on 16 vCPUs, summing to 3.9 min.", "Together these used 5.1 vCPU-hours."]}}